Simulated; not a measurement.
{"formula": "SrYAgSe2S", "space_group": "Cmcm", "property": "large polarons", "method": {"name": "r²SCAN, by Fröhlich's model and Feynman's solution of it, from the band masses, the Born charges and the vibrations at Γ", "program": "dft", "known_error": "In our tests on six simple semiconductors and halides, the electrons' coupling lay within 20% of the value that follows from measurements in five (listed by Devreese, arXiv:cond-mat/0004497) and was half of it in CuCl (whose measured phonon we took from memory), and holes, edges of d or f bands and compounds of Pb, Bi or Po weren't tested."}, "notes": ["Spin–orbit coupling is left out. Where an edge is made of the levels of Se, other than s levels, it can change that carrier's mass severalfold, and the other values change with the mass.", "Masses are in electron masses, at the polar phonons' energy from each band edge, and α is the Fröhlich coupling. The model leaves out short-range forces, which can trap a carrier whatever its α.", "Here k is in the reciprocal vectors of the cell that is given.", "The remaining notes are on the crystal's structure and ground state.", "r²SCAN puts Cu's and Ag's filled d levels too high, so such a compound's gap is typically 0.6 to 1.1 eV too narrow, and can close."], "structure": {"cell": {"a": 4.161, "b": 13.646, "c": 10.41}, "sites": [["Ag", "4c", 0, 0.4753, 0.25], ["Sr", "4c", 0, 0.7426, 0.25], ["Y", "4a", 0, 0, 0], ["Se", "8f", 0, 0.3572, 0.0538], ["S", "4c", 0, 0.0826, 0.25]], "relaxed_in": "r²SCAN", "starting_structure": "a calculated one from the Open Quantum Materials Database"}, "values": {"electron_frohlich_coupling": 1.81, "electron_polaron_binding_meV": 48, "electron_polaron_mass_m_e": 0.93, "hole_frohlich_coupling": 1.77, "hole_polaron_binding_meV": 47, "hole_polaron_mass_m_e": 0.93, "mean_longitudinal_polar_phonon_meV": 26}, "ground_state": {"method": "r²SCAN", "program": "dft", "energy_above_hull_meV_per_atom": 19, "magnetic_order": "none"}, "notes_on_the_results": {"notes": ["ε∞ is 6.40 and ε₀ is 16.5, and 1/ε∞ − 1/ε₀, as a mean over directions, is 0.0953. The longitudinal polar modes that screen most lie between 18 and 34 meV.", "Electrons, at the zone-boundary point k = (0, 1, 0): the conductivity mass is 0.65, and α uses ⟨√m⟩² = 0.67. Summed over the polar modes, α is 1.81, and with a mean phonon of 26 meV the length √(ħ/2mω) is 14.9 Å. The polaron is bound by 48.0 meV, and its mass is 0.93.", "Holes, at Γ: the conductivity mass is 0.62, and α uses ⟨√m⟩² = 0.63, over 2 bands. Summed over the polar modes, α is 1.77, and with a mean phonon of 26 meV the length √(ħ/2mω) is 15.3 Å. The polaron is bound by 46.8 meV, and its mass is 0.93. With the band's anisotropy, the coupling adds to the polaron's mass, to first order, as α = 2.13 would in a round band. The bands' mixing, which is left out, would make the polaron heavier. By direction and band, the masses run from about 0.21 to 1.4 or more, so one mass stands for them only roughly.", "Each band within 0.12 eV of an edge is calculated out to 0.4 Å⁻¹ from it, and interpolated smoothly between the calculated directions. The conductivity mass is from the carriers' mean squared speed in those bands, by Boltzmann's weights. Their kT is set to two fifths of the phonons' energy, so that a parabolic band's current would be carried at that energy.", "For the coupling and the range of masses, a band is taken as a parabola in each direction, which understates α and the polaron's mass where it flattens further out. Where it doesn't reach the phonons' energy, the parabola is fitted where it comes nearest to that, and is rough. In the coupling, a split-off band counts by its Boltzmann factor at 300 K, or is left out if it's over 0.04 eV away and flat in some direction. A polaron's mass is the conductivity mass times the factor that Feynman's whole solution gives for the ellipsoid that best fits its band."]}, "run_times": {"this_property": ["r²SCAN DFPT Γ-point phonons, permittivity and Born charges with their ground state (12 atoms, 81 k-points, further k-points of its own for the field's response): 84 s on 16 vCPUs (AMD EPYC).", "r²SCAN single point with band energies, 2 runs (12 atoms, 48 k-points, bands at 56 k-points): 26 to 28 s each on 4 vCPUs (AMD EPYC).", "Together these used 26 vCPU-minutes."]}}